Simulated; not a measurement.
{"formula": "Cs2SeOF4", "space_group": "Cmcm", "property": "spin–orbit splittings at the band edges", "method": {"name": "r²SCAN with spin–orbit coupling", "program": "dft", "known_error": "In our tests on 11 semiconductors with no atom heavier than tellurium, r²SCAN's split-off energies were typically 5% under the measured ones (in Carrier and Wei, arXiv:cond-mat/0403409), while its gaps are usually too narrow, and its spin splittings have had only one test against measurement (Sakano et al., arXiv:1205.3005)."}, "notes": ["The bands, and so the gap, were made self-consistent with spin–orbit coupling, with no atom moved.", "The crystal has an inversion, which with time reversal keeps every level twofold, so no band's spins are split.", "Coordinates of k are in the reciprocal axes of the conventional cell.", "The remaining notes are on the crystal's structure and ground state.", "The gap of a halide in r²SCAN is typically 25 to 35% too narrow, by our tests."], "values": {"r²SCAN_gap_without_the_coupling_eV": 5.66, "r²SCAN_gap_with_the_coupling_eV": 5.62, "valence_top_at": "near k = (0.56, 0, 0.03)", "conduction_bottom_at": "near k = (0, 0, 0.29)", "valence_spin_splitting_meV": 0, "valence_spin_splitting_coefficient_α_eV_Å": 0, "conduction_spin_splitting_meV": 0, "conduction_spin_splitting_coefficient_α_eV_Å": 0}, "structure": {"cell": {"a": 6.467, "b": 14.47, "c": 7.152}, "sites": [["Cs", "4c", 0, 0.0506, 0.25], ["Cs", "4c", 0, 0.738, 0.25], ["Se", "4c", 0, 0.3825, 0.25], ["O", "4c", 0, 0.271, 0.25], ["F", "16h", 0.2213, 0.3888, 0.0561]], "relaxed_in": "r²SCAN", "starting_structure": "a calculated one, made by putting other elements into a structure from the Materials Project or the Crystallography Open Database and relaxing it with the learned potential PET-OMat"}, "ground_state": {"method": "r²SCAN", "program": "dft", "energy_above_hull_meV_per_atom": 0, "magnetic_order": "none"}, "notes_on_the_results": {"notes": ["Without the coupling, neither edge is a threefold level that lies clear of the other bands, so no split-off energy is given."]}, "run_times": {"this_property": ["r²SCAN+SOC single point with band energies (16 atoms, 36 k-points, with a search for the band edges over many further k-points): 20 s on 16 vCPUs (AMD EPYC)."]}}